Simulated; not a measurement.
{"formula": "CsRbV2O6", "space_group": "C2/c", "property": "spin–orbit splittings at the band edges", "method": {"name": "r²SCAN with spin–orbit coupling", "program": "dft", "known_error": "In our tests on 11 semiconductors with no atom heavier than tellurium, r²SCAN's split-off energies were typically 5% under the measured ones (in Carrier and Wei, arXiv:cond-mat/0403409), while its gaps are usually too narrow, and its spin splittings have had only one test against measurement (Sakano et al., arXiv:1205.3005)."}, "notes": ["The bands, and so the gap, were made self-consistent with spin–orbit coupling, with no atom moved.", "The crystal has an inversion, which with time reversal keeps every level twofold, so no band's spins are split.", "Coordinates of k are in the reciprocal axes of the conventional cell.", "The remaining notes are on the crystal's structure and ground state.", "In a chromate or an alkali metal's vanadate, the gap in r²SCAN can be too wide, as four were by 15 to 23% in our tests."], "structure": {"cell": {"a": 11.248, "b": 12.534, "c": 5.588, "beta": 90.77}, "sites": [["Cs", "4e", 0, 0.1115, 0.25], ["Rb", "4e", 0, 0.682, 0.25], ["V", "8f", 0.217, 0.4224, 0.2703], ["O", "8f", 0.1382, 0.3156, 0.2154], ["O", "8f", 0.1402, 0.1057, 0.742], ["O", "8f", 0.1783, 0.4736, 0.5602]], "relaxed_in": "r²SCAN", "starting_structure": "a calculated one from the Alexandria database"}, "values": {"r²SCAN_gap_without_the_coupling_eV": 3.29, "r²SCAN_gap_with_the_coupling_eV": 3.29, "valence_top_at": "zone-boundary point k = (0, 1, 0)", "conduction_bottom_at": "Γ", "valence_spin_splitting_meV": 0, "valence_spin_splitting_coefficient_α_eV_Å": 0, "conduction_spin_splitting_meV": 0, "conduction_spin_splitting_coefficient_α_eV_Å": 0}, "ground_state": {"method": "r²SCAN", "program": "dft", "energy_above_hull_meV_per_atom": 18, "magnetic_order": "none"}, "notes_on_the_results": {"notes": ["Without the coupling, neither edge is a threefold level that lies clear of the other bands, so no split-off energy is given."]}, "run_times": {"this_property": ["r²SCAN+SOC single point with band energies (20 atoms, 24 k-points, with a search for the band edges over many further k-points): 22 s on 16 vCPUs (Intel Xeon)."]}}